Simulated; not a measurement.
{"formula": "InGaN2", "space_group": "Pmc2_1", "property": "point defect", "of": {"defect": "Fe on Ga's site"}, "method": {"name": "HSE06 supercell at one k-point, with the atoms held where r²SCAN left them after a search in PBEsol, and corrected for its size", "program": "VASP 6.6.1, with our DFT code for the band gap and the permittivities, and pydefect 0.10.1 for the correction", "known_error": "Twelve levels of V to Ni in five semiconductors, none an oxide or halide, lay 0.2 eV too near the valence band on average and up to 0.75."}, "notes": ["Charges from +3 to −3 were calculated, in a supercell of 64 atoms whose images lie 10.4 Å apart. There, at one mean-value k-point, away from Γ, VASP relaxed 33 defect structures with PBEsol, and then, with r²SCAN, the best at each charge that the defect held. A relaxation stops, often at its first step in the second functional, once it is predicted to gain under 4 meV more in the first or 8 meV in the second, and that gain is counted. One that runs out of steps may have up to 50 meV left. The size correction (after Kumagai and Oba) uses a static permittivity of 11.2 to 12.4 by axis.", "Where Fe has a partly filled d or f shell, its levels are less sure, since its structures and spins are r²SCAN's, and a hybrid too can misplace such a shell.", "Only the nearest neighbours are listed, so longer bonds may be left out."], "structure": {"cell": {"a": 3.344, "b": 5.855, "c": 5.452}, "sites": [["In", "2a", 0, 0.1736, 0], ["Ga", "2b", 0.5, 0.3394, 0.499], ["N", "2a", 0, 0.1838, 0.6014], ["N", "2b", 0.5, 0.3573, 0.1423]], "relaxed_in": "r²SCAN", "starting_structure": "an ordered model of a disordered alloy, made by putting other elements into a structure from the Materials Project or the Crystallography Open Database and relaxing it with the learned potential PET-OMat"}, "values": {"host_band_gap_eV": 1.59, "stable_charges": [0], "transition_levels": []}, "ground_state": {"method": "r²SCAN", "program": "our DFT code", "energy_above_hull_meV_per_atom": 33, "magnetic_order": "none"}, "notes_on_the_results": {"notes": ["VASP then ran HSE06 on four of the defect's structures and on the perfect cell, with the atoms held. Those are the states that were stable in r²SCAN or might become so, and the hybrid hasn't tested any other charge. The valence-band top is the perfect cell's highest level, moved by r²SCAN's step from its k-point to the true top, and the gap of 1.6 eV is HSE06's by our DFT code.", "The defect is neutral at every Fermi level, with no level found in the gap. No positive state was found to be stable in the gap (though the crossing (+1/0) lies only 0.02 eV inside the valence band). No negative state was found to be stable in the gap.", "Counting from the valence-band top, the study from r²SCAN's energies, in the same gap, has (+2/+1) at 0.22 eV; (+1/0) at 0.55 eV.", "At a charge of 0, with five unpaired electrons and 86% of the atoms' spin on one Fe, it has 4 N at 1.95 to 2.00 Å, where Ga had 4 N at 1.94 to 1.98 Å.", "The remaining notes are on the crystal's structure and ground state.", "At its size, the gap in r²SCAN is typically 20 to 40% too narrow, by our tests, and can be under half the real one."]}, "run_times": {"this_property": ["Our DFT code, r²SCAN single point (8 atoms, 90 k-points): 5 s on 4 vCPUs (AMD EPYC).", "Our DFT code, HSE06 single point (8 atoms, 160 k-points): 19 s on 16 vCPUs (AMD EPYC).", "Our DFT code, r²SCAN single point with band energies (8 atoms, 250 k-points, bands at 4 k-points): 8 s on 4 vCPUs (AMD EPYC).", "Our DFT code, r²SCAN DFPT Γ-point phonons, permittivity and Born charges with their ground state (8 atoms, 224 k-points, further k-points of its own for the field's response): 33 s on 16 vCPUs (AMD EPYC).", "pydefect, finite-size charge corrections, 39 runs: 1 to 3 s each on 4 vCPUs, summing to 1.7 min.", "Its runs, timed or not, include those on the perfect crystal, and the semilocal search for the defect's structures."]}}